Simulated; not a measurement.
{"formula": "Ag3BrCl3", "space_group": "P2_1/m", "property": "Bader charges", "method": {"name": "r²SCAN+rVV10, with Bader's analysis of the density", "program": "our DFT code", "known_error": "In our tests on over 100 crystals, our DFT code's and VASP's mean charges of an element differed by 0.01 e in the median, and by about 0.3 e at most, in perchlorates, where our DFT code's match a calculation with all the electrons."}, "notes": ["A Bader charge is not an oxidation state: in a salt it's usually smaller, and in an alloy it also counts how the atoms share the space.", "Our own script averages the atoms' charges, and gives any maximum of the density on a bond between two like atoms of a non-metal or metalloid to those atoms.", "Electrons between the atoms, as in an electride, count as an atom's unless the density has a maximum there."], "caution": "The crystal's structure or ground state is in some doubt; see the notes after the results.", "values": {"mean_charges_e": {"Ag": 0.68, "Br": -0.37, "Cl": -0.55}, "mean_basin_volumes_Å3": {"Ag": 17.9, "Br": 32.7, "Cl": 24.1}}, "structure": {"cell": {"a": 8.46, "b": 5.253, "c": 7.803, "beta": 113.76}, "sites": [["Ag", "2e", 0.1323, 0.25, 0.4451], ["Ag", "2e", 0.124, 0.25, -0.0545], ["Ag", "2e", 0.6186, 0.25, 0.1925], ["Br", "2e", 0.367, 0.25, 0.3038], ["Cl", "2e", 0.382, 0.25, 0.8071], ["Cl", "2e", 0.8916, 0.25, 0.5792], ["Cl", "2e", 0.8639, 0.25, 0.0774]], "relaxed_in": "r²SCAN+rVV10", "starting_structure": "a calculated one from the Alexandria database"}, "ground_state": {"method": "r²SCAN+rVV10", "program": "our DFT code", "energy_above_hull_meV_per_atom": 12, "magnetic_order": "none"}, "notes_on_the_results": {"notes": ["The remaining notes are on the crystal's structure and ground state.", "The crystal's relaxation moved far from the starting structure.", "Started from a learned potential's guess instead, DFT relaxes the crystal into another form, with space group P2_1/m and 22.91 Å³ per atom, which is 8 meV per atom lower, and which the energy above the hull doesn't count.", "By the formula's charges, there are holes on its Ag or its anions, which r²SCAN+rVV10 may spread too far. So the real crystal may have moments or a gap, as most other salts with such holes do in our calculations."]}, "run_times": {"this_property": ["Our DFT code, r²SCAN+rVV10 single point with Bader charges (14 atoms, 294 k-points): 36 s on 16 vCPUs (Intel Xeon)."]}}